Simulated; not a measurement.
{"formula": "YBiIrO6", "space_group": "P-31c", "property": "altermagnetism and spin splitting", "method": {"name": "r²SCAN", "program": "dft", "known_error": "Its classing of a given order agreed with a second analysis for all 137 antiferromagnets in our tests, so it is as sure as the calculated order and structure."}, "notes": ["These values belong to the calculated collinear order, which may well not be the real one, and another order would have others.", "The values leave out spin–orbit coupling.", "The remaining notes are on the crystal's structure and ground state.", "The ground state's two gaps alone don't show whether spin–orbit coupling has inverted the bands.", "With spin–orbit coupling a gap in r²SCAN is usually too narrow, unless the bands are inverted, so it needn't be nearer the real one than the gap without.", "The magnetic orders were compared without spin–orbit coupling, which is strong on Ir, and can change which is lowest.", "r²SCAN can choose the wrong magnetic order, or give one to a crystal that really has none."], "caution": "The crystal's structure or ground state is in some doubt; see the notes after the results.", "values": {"is_altermagnet": false, "largest_spin_moment_within_a_sphere_μB": 1.05}, "structure": {"cell": {"a": 5.529, "c": 9.447}, "sites": [["Y", "2c", "1/3", "2/3", 0.25], ["Bi", "2b", 0, 0, 0], ["Ir", "2d", "2/3", "1/3", 0.25], ["O", "12i", 0.0413, 0.3787, 0.6346]], "relaxed_in": "r²SCAN", "starting_structure": "a calculated one from the Alexandria database"}, "ground_state": {"method": "r²SCAN", "program": "dft", "energy_above_hull_meV_per_atom": 85, "magnetic_order": "antiferromagnetic"}, "notes_on_the_results": {"notes": ["In the calculated order, spins are parallel out to 5.53 Å, and opposed in all of the Ir–Ir pairs at 5.70 Å and in all at 7.94 Å. The real crystal's pattern can be another.", "It isn't an altermagnet, since an inversion takes one spin's atoms to the other's, which makes the two spins' bands the same at every k-point. None of the orders that were searched is one.", "The remaining notes are on the crystal's structure and ground state.", "Without a U, the gap in r²SCAN of a compound with moments on an open d shell can be several times too narrow."]}}